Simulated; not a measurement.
{"formula": "ZnFeRhO4", "space_group": "Imma", "property": "effective masses", "method": {"name": "r²SCAN+U without spin–orbit coupling or phonons, as the bare bands' conductivity masses, averaged over each edge's carriers at 300 K", "program": "The DFT code and BoltzTraP2 26.3.1"}, "notes": ["A carrier's mass is the harmonic mean over directions.", "The distance to the next band is the least at one k-point, among the states within 0.1 eV of the edge.", "The masses are averaged over magnetic domains.", "The moments are held in their order, which a real crystal may have lost at 300 K. Another order, even of nearly the same energy, can halve or double a heavy mass.", "Values are capped at 50 mₑ. A heavier mass is only rough, and the interpolation's noise can make it far too light.", "These masses can depend strongly on the U, and with the same U two codes differed by a quarter in one of our tests. Real carriers in such a crystal may hop as small polarons, which are left out.", "The remaining notes are on the crystal's structure and ground state.", "In our tests on oxides, the gap in r²SCAN with a U missed measured ones by 0.5 eV on average, and was about as often too wide as too narrow.", "r²SCAN+U can choose the wrong magnetic order, or give one to a crystal that really has none."], "caution": "Some of these results are doubtful; see the notes after them.", "structure": {"cell": {"a": 5.958, "b": 6.068, "c": 8.411}, "sites": [["Zn", "4e", 0, 0.25, 0.6312], ["Fe", "4c", 0.25, 0.25, 0.25], ["Rh", "4a", 0, 0, 0], ["O", "8h", 0, 0.0227, 0.2439], ["O", "8i", 0.2309, 0.25, 0.0084]], "relaxed_in": "r²SCAN+U (U = 2.5 eV on Fe)", "starting_structure": "a calculated one, made by putting other elements into a structure from the Materials Project or the Crystallography Open Database and relaxing it with the learned potential PET-OMat"}, "values": {"electron_mass_mₑ": 3.3, "electron_masses_by_direction_mₑ": {"along a": 1.1, "along b": "over 50", "along c": "over 50"}, "electron_density_of_states_mass_mₑ": 6.7, "effective_density_of_conduction_states_at_300_K_per_cm3": 4.3e+20, "distance_to_the_next_conduction_band_of_its_spin_eV": 0.17, "hole_mass_mₑ": 2.7, "hole_masses_by_direction_mₑ": {"along c": 2.4, "along a": 2.5, "along b": 3.4}, "hole_density_of_states_mass_mₑ": 2.5, "effective_density_of_valence_states_at_300_K_per_cm3": 1e+20, "distance_to_the_next_valence_band_of_its_spin_eV": 0.2}, "ground_state": {"method": "r²SCAN+U", "program": "dft", "energy_above_hull_meV_per_atom": 0, "magnetic_order": "antiferromagnetic"}, "notes_on_the_results": {"notes": ["Electrons: 1.13 mₑ along a, 52 along b and 120 along c, with a harmonic mean of 3.29. Their density-of-states mass, with all bands and valleys, is 6.67 mₑ. At the edge's own wavevector, the next band of its spin lies 0.26 eV higher. Among the states within 0.1 eV of the edge, that vertical distance falls to about 0.17 eV.", "The gap of these bands, 1.14 eV, is well under HSE06's, 2.31, but HSE06 can overstate the gaps of such compounds, so either may be the nearer.", "The magnetic cell is twice as large as the crystal's primitive cell. That folds the bands, so the next band can be the same one, brought from another wavevector."], "on_the_method": {"known_error": "We have no test on magnets or on bands as narrow as its electrons', whose masses depend strongly on the functional and the U, and whose real carriers often hop as small polarons."}}, "run_times": {"this_property": ["r²SCAN+U single point with band energies, 4 runs (28 atoms, 160 k-points, spin-polarised): from 39 s (bands at 57 k-points) to 91 s (bands at 320 k-points) on 16 vCPUs (AMD EPYC), summing to 4.9 min.", "BoltzTraP2, band interpolation and Boltzmann transport (28 atoms, 20 bands, 287 irreducible k-points): 11 s on 4 vCPUs (AMD EPYC).", "Together these used 79 vCPU-minutes."]}}